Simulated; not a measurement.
{"formula": "SrIrO4", "space_group": "C2/c", "property": "surface energy and band edges", "of": {"face": "(0 0 1)", "termination": "O, with O at 0.39 Å and SrIr at 0.88 Å beneath it as cut"}, "method": {"name": "r²SCAN on a slab, with HSE06 for the band edges that are marked so", "program": "dft", "known_error": "Magnets with a gap are untested, and on ten faces of other crystals ionisation energies were on average 0.8 eV too low in r²SCAN and 0.4 eV off in HSE06, and up to 1.7 and 1.1 too low."}, "notes": ["The slab was started in the crystal's magnetic order, and no other was tried at the face.", "The band edges are the crystal's own, and leave out the face's states in the gap.", "The moments are sizes, for each element's outermost atoms, however deep those lie. Each is within a sphere whose radius is about 0.4 of its atom's shortest bond, so a change in that bond at the face changes the value by that alone.", "The cut breaks 5.6 Ir–O (1.94 Å) and 5.6 Sr–O (2.57 Å) bonds per nm², for the two new faces together.", "The slab's atoms weren't shaken in DFT, so any distortion that orders the orbitals at the face may have been missed. In our tests with a U on six faces whose ions have a choice of orbitals, shaking lowered two surface energies, by 12 and 23%.", "The slab is bare and stoichiometric. A learned potential (PET-OMat) chose its cut and starting positions, from which r²SCAN relaxed it, with its middle held. A reconstruction may have been missed.", "The values leave out spin–orbit coupling.", "The remaining notes are on the crystal's structure and ground state.", "The magnetic orders were compared without spin–orbit coupling, which is strong on Ir, and can change which is lowest.", "r²SCAN can choose the wrong magnetic order, or give one to a crystal that really has none."], "caution": "Some of these results are doubtful; see the notes after them.", "values": {"surface_energy_J_per_m2": 0.67, "ionisation_energy_eV": 5.97, "electron_affinity_eV": 5.22, "ionisation_energy_hse06_eV": 7.37, "electron_affinity_hse06_eV": 5.44, "gap_at_face_eV": 0.24, "filled_surface_states_above_valence_top_eV": 0.51, "tensile_surface_stress_averaged_over_directions_N_per_m": -1.4, "outer_atoms_move_out_from_slab_middle_A": {"O": 0.37}, "moment_within_spheres_of_topmost_atoms_μB": {"O": 0.24, "Ir": 0.21}, "their_moment_within_spheres_in_the_crystal_μB": {"O": 0.07, "Ir": 0.92}}, "structure": {"cell": {"a": 5.438, "b": 13.1, "c": 5.071, "beta": 91.57}, "sites": [["Sr", "4e", 0, 0.1659, 0.25], ["Ir", "4e", 0, 0.4326, 0.25], ["O", "8f", 0.1864, 0.4551, 0.5762], ["O", "8f", 0.2239, 0.3346, 0.1533]], "relaxed_in": "r²SCAN", "starting_structure": "a calculated one from the Alexandria database", "slab": {"atoms": 48, "thickness_A": 20.3, "surface_cell": {"a": 5.44, "b": 7.09, "gamma": 67.5}}}, "ground_state": {"method": "r²SCAN", "program": "dft", "energy_above_hull_meV_per_atom": 22, "magnetic_order": "antiferromagnetic"}, "notes_on_the_results": {"notes": ["Relaxing moves O atoms by up to 1.1 Å, so the values are of a face that has rearranged, and may no longer end as it was cut.", "HSE06 changes the step in potential across the face by 0.5 eV, far more than usual, so its band edges are less sure.", "The surface stress isn't converged with thickness: a thinner slab gives -1.7 N/m.", "The remaining notes are on the crystal's structure and ground state.", "Another structure of this formula, one built by analogy with a form of SrUO₄, in space group Pbcm, lies 9 meV per atom below the crystal.", "Without a U, the gap in r²SCAN of a compound with moments on an open d shell can be several times too narrow."]}, "run_times": {"this_property": ["The learned potential PET-OMat, first guess at the structure, which DFT may not use (12 atoms): 9 s on 4 vCPUs (AMD EPYC).", "The learned potential PET-OMat, screening and relaxations of candidate slabs, 3 runs (at most 96 atoms): from 98 s (1 face) to 6.2 min (13 faces) on 16 vCPUs, summing to 9.6 min.", "r²SCAN relaxation in a fixed cell, 8 runs (spin-polarised, cell with vacuum): from 27 s (24 atoms, 25 k-points, 5 steps) to 2.5 min (60 atoms, 12 k-points, 9 steps) on 16 vCPUs (AMD EPYC), summing to 13 min.", "r²SCAN single point, 13 runs (spin-polarised): from 15 s (12 atoms, 160 k-points) to 2.1 min (60 atoms, 16 k-points, cell with vacuum) on 16 vCPUs (AMD EPYC), summing to 11 min.", "r²SCAN single point (24 atoms, 12 k-points, spin-polarised, cell with vacuum): 24 s on 4 vCPUs (AMD EPYC).", "r²SCAN single point with band energies, 4 runs (spin-polarised, cell with vacuum): from 86 s (36 atoms, 36 k-points, bands at 38 k-points) to 3.0 min (48 atoms, 24 k-points, bands at 29 k-points) on 16 vCPUs (AMD EPYC), summing to 8.8 min.", "r²SCAN single point with band energies, 2 runs (12 atoms, bands at 1 k-point, spin-polarised): 21 s (36 k-points) and 42 s (108 k-points) on 4 vCPUs (Intel Xeon).", "HSE06 single point with band energies (12 atoms, 36 k-points, bands at 5 k-points, spin-polarised): 40 s on 16 vCPUs (AMD EPYC).", "HSE06 single point, 3 runs (spin-polarised, cell with vacuum): from 8.2 min (24 atoms, 12 k-points) to 27 min (36 atoms, 9 k-points) on 16 vCPUs (AMD EPYC), summing to 50 min.", "Together these used 25 vCPU-hours.", "These runs were for 4 cuts of its faces together."]}}